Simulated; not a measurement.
{"formula": "Tl2BeSnSe4", "space_group": "I-4", "property": "relaxed structure and formation energy", "method": {"name": "r²SCAN+rVV10", "program": "our DFT code"}, "notes": ["A learned potential took the relaxation's first steps, and DFT finished it. No distortion of lower symmetry was looked for, except any that an order of spins or orbitals brings, so the crystal may be unstable against one.", "The values with spin–orbit coupling rest on a further run, with no atom moved. All the others leave it out. In our tests on six compounds, our DFT code and VASP differed by 0.01 eV per atom on average in the coupling's effect on the formation energy.", "The hull is built from a list of measured and predicted phases of these elements, in the same method. Most of those were relaxed by a learned potential and then loosely by DFT, which in a few left the potential's cell as it was.", "Without spin–orbit coupling, which lowers free atoms of Tl, Pb, Bi and Po, the cohesive energy is too high.", "A label such as Tl1 counts that element's sites, in the structure's order.", "Our list of phases has no other structure of this formula, so none was compared.", "The gap in r²SCAN+rVV10 is typically 20 to 30% too narrow, by our tests.", "With spin–orbit coupling a gap in r²SCAN+rVV10 is usually too narrow, so it needn't be nearer the real one than the gap without."], "values": {"formation_energy_eV_per_atom": -0.538, "energy_above_hull_meV_per_atom": 59, "cohesive_energy_eV_per_atom": 3.4, "band_gap_eV": 1.62, "gap_is_direct": false, "least_direct_gap_eV": 1.99, "density_g_per_cm3": 6.48, "volume_Å3_per_atom": 27.32, "magnetic_order": "none", "formation_energy_with_spin_orbit_eV_per_atom": -0.499, "band_gap_with_spin_orbit_eV": 1.44, "least_direct_gap_with_spin_orbit_eV": 1.88, "dimensions_of_bonding": 3, "is_polar": false, "nearest_neighbours_Å": {"Be–Se": 2.24, "Sn–Se": 2.55, "Tl–Se": 3.22}, "neighbours": {"Tl1": "8 Se (4 at 3.26 and 4 at 3.85 Å)", "Tl2": "8 Se (4 at 3.22 and 4 at 3.72 Å)", "Be": "4 Se at 2.24 Å [BeSe₄, with angles of 99 and 133°]", "Sn": "4 Se at 2.55 Å [SnSe₄ tetrahedron, angles 102 to 125°]", "Se": "1 Be at 2.24 Å, 1 Sn at 2.55 Å and 4 Tl (2 at 3.22 to 3.26 and 2 at 3.72 to 3.85 Å)"}, "lowest_mixture_of_other_formulas": [{"formula": "Tl2SnSe3", "space_group": "Pnma", "share_of_atoms": 0.75, "formation_energy_eV_per_atom": -0.482, "structure_is_from": "the Materials Project"}, {"formula": "BeSe", "space_group": "F-43m", "share_of_atoms": 0.25, "formation_energy_eV_per_atom": -0.943, "structure_is_from": "the Materials Project"}], "energy_above_that_mixture_meV_per_atom": 59}, "structure": {"cell": {"a": 7.267, "c": 8.278}, "sites": [["Tl", "2a", 0, 0, 0], ["Tl", "2c", 0, 0.5, 0.25], ["Be", "2b", 0, 0, 0.5], ["Sn", "2d", 0, 0.5, 0.75], ["Se", "8g", 0.1601, 0.2334, 0.6069]], "relaxed_in": "r²SCAN+rVV10", "before_relaxation": {"source": "a calculated one from the Alexandria database", "space_group": "I-4", "cell": {"a": 7.312, "c": 8.717}, "sites": [["Tl", "2a", 0, 0, 0], ["Tl", "2c", 0, 0.5, 0.25], ["Be", "2b", 0, 0, 0.5], ["Sn", "2d", 0, 0.5, 0.75], ["Se", "8g", 0.1574, 0.2327, 0.6056]]}}, "notes_on_the_results": {"notes": ["Through its 8 Se, Tl1 shares faces with 4 Tl, edges with 2 Be and 4 Sn, and corners with 12 Tl and 4 Be. Through its 8 Se, Tl2 shares faces with 4 Tl, edges with 4 Be and 2 Sn, and corners with 12 Tl and 4 Sn. Through its 4 Se, Be shares edges with 6 Tl, and corners with 4 Tl and 4 Sn. Through its 4 Se, Sn shares edges with 6 Tl, and corners with 4 Tl and 4 Be.", "The formation energy is relative to hcp Tl, hcp Be, grey Sn and trigonal Se.", "No moments survive from a start with parallel spins.", "The band gap is indirect, from a point near k = (0, 0, 0.69) to a point near k = (0.36, 0.31, 0.43). The least direct gap lies at a point near k = (0, 0, 0.8). Here k is in the reciprocal axes of the conventional cell."], "on_the_method": {"known_error": "On compounds with a large volume per atom in our tests, it missed measured formation enthalpies by 0.06 eV per atom and volumes by 1.7% on average. Its competing phases and elements may have used any of our builds. Put on one zero, their energies agreed within 0.13 meV per atom in nine of ten, but about one magnetic run in fifty ended in another state."}}, "run_times": {"relaxation_and_ground_state": ["The learned potential PET-MAD, first guess at the structure, which DFT may not use (8 atoms): 13 s on 4 vCPUs (Intel Xeon).", "Our DFT code, r²SCAN+rVV10 single point, 2 runs (8 atoms): 8 s (3×3×3 k-mesh) and 14 s (4×4×4 k-mesh, spin-polarised) on 4 vCPUs (Intel Xeon).", "Our DFT code, r²SCAN+rVV10 relaxation (8 atoms, 4×4×4 k-mesh, 7 steps): 39 s on 4 vCPUs (Intel Xeon).", "Our DFT code, r²SCAN+rVV10 relaxation (8 atoms, 192 k-points, 4 steps): 14 s on 16 vCPUs (Intel Xeon).", "Our DFT code, r²SCAN+rVV10 single point with band energies, 3 runs (8 atoms, 4×4×4 k-mesh): from 18 s (bands at 45 k-points) to 21 s (bands at 56 k-points) on 4 vCPUs (Intel Xeon), summing to 58 s.", "Our DFT code, r²SCAN+rVV10+SOC single point with band energies, 2 runs (8 atoms, 3×3×3 k-mesh): 4 s (bands at 12 k-points) and 8 s (with a search for the band edges over many further k-points) on 16 vCPUs.", "Together these used 16 vCPU-minutes."]}}